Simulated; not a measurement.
{"series": "Core levels after adsorption of the compounds MEt3 on hydroxylated α-Al₂O₃(0001), with 15.3 bridging OH per nm²", "what_changes": "the central atom M", "about": "These values are gathered from the members' own records, and the series may have further members that aren't given here. A pair of members is compared in the methods that have both. The methods disagree on it if two put it in opposite orders, each by more than any stated margin, and it's otherwise too close to tell if one is within that margin. Signs are counted likewise. A percentage is null where the mean size is within the margin. Agreement between methods doesn't show that they're right.", "quantities": [{"quantity": "shift of the named atom's line from the free molecule's, in eV", "methods_and_checks": ["Plane-wave PAW DFT in VASP 6.6.1, as the difference of total energies with and without a core hole, corrected on a surface for the hole's periodic images. Each functional takes the same structure, which r²SCAN+rVV10 in our DFT code relaxed, mostly from a learned potential's proposal. Each element's binding energies are tied to one measured line, so the functionals' agreement on their size shows little, and it's their changes between members that test them. The runs have a frozen core, and on our test molecules r²SCAN's 2p shifts of Al, Si, P and S were on average 6 to 7% larger than all-electron PySCF's, by up to 0.6 eV, and some metals' were off by as large a share or more. A small shift whose initial- and final-state parts nearly cancel can be off by a larger one. A member with unlike atoms of an element gives the sort that its note names. Unless the quantity names an element, that atom can be of another element from one member to the next, as the one that binds comes first. Outside metals each face has its own zero, its vacuum level, so a change of binding energy between faces includes that of their potentials, and spectra wouldn't show it as it stands. Members can differ in their site and coverage, and their own records have the known errors."], "members": [{"member": "AlEt3", "note": "2p3/2 of Al in AlEt3, bonded to 3 C, and to O of the surface; counted from free AlEt3's Al bonded to 3 C; its sort is unchecked against measurements", "r²SCAN": -2.27, "HSE06": -2.31, "PBEsol": -2.31}, {"member": "GaEt3", "note": "2p3/2 of Ga in GaEt3, bonded to 3 C, and to O of the surface; counted from free GaEt3's Ga bonded to 3 C; its sort is unchecked against measurements", "r²SCAN": -2.09, "HSE06": -2.09, "PBEsol": -2.11}, {"member": "InEt3", "note": "3d5/2 of In in InEt3, bonded to 3 C, and to O of the surface; counted from free InEt3's In bonded to 3 C; its sort is unchecked against measurements", "r²SCAN": -1.94, "HSE06": -1.94, "PBEsol": -1.96}], "agreement": {"margin": 0.1, "all methods": {"on_each_member's_sign": {"agree": 3, "disagree": 0}, "on_each_pair's_order": {"agree": 3, "disagree": 0}}, "HSE06 against r²SCAN": {"on_each_member's_sign": {"agree": 3, "disagree": 0}, "on_each_pair's_order": {"agree": 3, "disagree": 0}, "mean_difference": -0.0133, "mean_absolute_difference_as_percent_of_the_mean_size": 0.6, "mean_absolute_difference_in_changes_between_members_as_percent_of_their_mean_size": 12.1}, "PBEsol against r²SCAN": {"on_each_member's_sign": {"agree": 3, "disagree": 0}, "on_each_pair's_order": {"agree": 3, "disagree": 0}, "mean_difference": -0.0267, "mean_absolute_difference_as_percent_of_the_mean_size": 1.3, "mean_absolute_difference_in_changes_between_members_as_percent_of_their_mean_size": 6.1}}}, {"quantity": "C 1s binding energy from the clean face's vacuum level, in eV", "methods_and_checks": ["Plane-wave PAW DFT in VASP 6.6.1, as the difference of total energies with and without a core hole, corrected on a surface for the hole's periodic images. Each functional takes the same structure, which r²SCAN+rVV10 in our DFT code relaxed, mostly from a learned potential's proposal. Each element's binding energies are tied to one measured line, so the functionals' agreement on their size shows little, and it's their changes between members that test them. The runs have a frozen core, and on our test molecules r²SCAN's 2p shifts of Al, Si, P and S were on average 6 to 7% larger than all-electron PySCF's, by up to 0.6 eV, and some metals' were off by as large a share or more. A small shift whose initial- and final-state parts nearly cancel can be off by a larger one. A member with unlike atoms of an element gives the sort that its note names. Unless the quantity names an element, that atom can be of another element from one member to the next, as the one that binds comes first. Outside metals each face has its own zero, its vacuum level, so a change of binding energy between faces includes that of their potentials, and spectra wouldn't show it as it stands. Members can differ in their site and coverage, and their own records have the known errors."], "members": [{"member": "AlEt3", "note": "1s of C in AlEt3, bonded to 2 H, C and Al; its sort is unchecked against measurements", "r²SCAN": 287.55, "HSE06": 287.57, "PBEsol": 287.69}, {"member": "GaEt3", "note": "1s of C in GaEt3, bonded to 2 H, C and Ga; its sort is unchecked against measurements", "r²SCAN": 287.91, "HSE06": 287.92, "PBEsol": 288.03}, {"member": "InEt3", "note": "1s of C in InEt3, bonded to 2 H, C and In; its sort is unchecked against measurements", "r²SCAN": 287.9, "HSE06": 287.94, "PBEsol": 288.04}], "agreement": {"margin": 0.1, "all methods": {"on_each_member's_sign": {"agree": 3, "disagree": 0}, "on_each_pair's_order": {"agree": 2, "disagree": 0, "too_close_to_tell": 1}}, "HSE06 against r²SCAN": {"on_each_member's_sign": {"agree": 3, "disagree": 0}, "on_each_pair's_order": {"agree": 2, "disagree": 0, "too_close_to_tell": 1}, "mean_difference": 0.0233, "mean_absolute_difference_as_percent_of_the_mean_size": 0.0, "mean_absolute_difference_in_changes_between_members_as_percent_of_their_mean_size": 8.3}, "PBEsol against r²SCAN": {"on_each_member's_sign": {"agree": 3, "disagree": 0}, "on_each_pair's_order": {"agree": 2, "disagree": 0, "too_close_to_tell": 1}, "mean_difference": 0.133, "mean_absolute_difference_as_percent_of_the_mean_size": 0.0, "mean_absolute_difference_in_changes_between_members_as_percent_of_their_mean_size": 5.6}}}, {"quantity": "shift from the substrate's own line, of a surface atom that the species has changed, in eV", "methods_and_checks": ["Plane-wave PAW DFT in VASP 6.6.1, as the difference of total energies with and without a core hole, corrected on a surface for the hole's periodic images. Each functional takes the same structure, which r²SCAN+rVV10 in our DFT code relaxed, mostly from a learned potential's proposal. Each element's binding energies are tied to one measured line, so the functionals' agreement on their size shows little, and it's their changes between members that test them. The runs have a frozen core, and on our test molecules r²SCAN's 2p shifts of Al, Si, P and S were on average 6 to 7% larger than all-electron PySCF's, by up to 0.6 eV, and some metals' were off by as large a share or more. A small shift whose initial- and final-state parts nearly cancel can be off by a larger one. A member with unlike atoms of an element gives the sort that its note names. Unless the quantity names an element, that atom can be of another element from one member to the next, as the one that binds comes first. Outside metals each face has its own zero, its vacuum level, so a change of binding energy between faces includes that of their potentials, and spectra wouldn't show it as it stands. Members can differ in their site and coverage, and their own records have the known errors."], "members": [{"member": "AlEt3", "note": "1s of surface O bonded to H and 2 Al, and to Al of the species; its sort is unchecked against measurements", "r²SCAN": 2.12, "HSE06": 2.13, "PBEsol": 1.95}, {"member": "GaEt3", "note": "1s of surface O bonded to H and 2 Al, and to Ga of the species; its sort is unchecked against measurements", "r²SCAN": 1.71, "HSE06": 1.74, "PBEsol": 1.59}, {"member": "InEt3", "note": "1s of surface O bonded to H and 2 Al, and to In of the species; its sort is unchecked against measurements", "r²SCAN": 1.56, "HSE06": 1.59, "PBEsol": 1.44}], "agreement": {"margin": 0.1, "all methods": {"on_each_member's_sign": {"agree": 3, "disagree": 0}, "on_each_pair's_order": {"agree": 3, "disagree": 0}}, "HSE06 against r²SCAN": {"on_each_member's_sign": {"agree": 3, "disagree": 0}, "on_each_pair's_order": {"agree": 3, "disagree": 0}, "mean_difference": 0.0233, "mean_absolute_difference_as_percent_of_the_mean_size": 1.3, "mean_absolute_difference_in_changes_between_members_as_percent_of_their_mean_size": 3.6}, "PBEsol against r²SCAN": {"on_each_member's_sign": {"agree": 3, "disagree": 0}, "on_each_pair's_order": {"agree": 3, "disagree": 0}, "mean_difference": -0.137, "mean_absolute_difference_as_percent_of_the_mean_size": 7.6, "mean_absolute_difference_in_changes_between_members_as_percent_of_their_mean_size": 8.9}}}]}